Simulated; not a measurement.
{"formula": "Cu5AlGe", "space_group": "P4/mmm", "property": "Bader charges", "method": {"name": "r²SCAN, with Bader's analysis of the density", "program": "our DFT code", "known_error": "In our tests on over 100 crystals, our DFT code's and VASP's mean charges of an element differed by 0.01 e in the median, and by about 0.3 e at most, in perchlorates, where our DFT code's match a calculation with all the electrons."}, "notes": ["Sites are numbered by element in the order of the structure's list, and are given only where an element's atoms differ by 0.05 e or more.", "A Bader charge is not an oxidation state: in a salt it's usually smaller, and in an alloy it also counts how the atoms share the space.", "Our own script averages the atoms' charges, and gives any maximum of the density on a bond between two like atoms of a non-metal or metalloid to those atoms.", "Electrons between the atoms, as in an electride, count as an atom's unless the density has a maximum there."], "structure": {"cell": {"a": 3.854, "c": 6.245}, "sites": [["Cu", "1a", 0, 0, 0], ["Cu", "4i", 0, 0.5, 0.2667], ["Al", "1c", 0.5, 0.5, 0], ["Ge", "1b", 0, 0, 0.5]], "relaxed_in": "r²SCAN", "starting_structure": "a calculated one from the Alexandria database"}, "values": {"mean_charges_e": {"Cu": -0.28, "Al": 1.5, "Ge": -0.12}, "charges_of_unlike_sites_e": {"Cu1": -0.2, "Cu2": -0.29}, "mean_basin_volumes_Å3": {"Cu": 13.8, "Al": 8.0, "Ge": 15.7}}, "ground_state": {"method": "r²SCAN", "program": "our DFT code", "energy_above_hull_meV_per_atom": 102, "magnetic_order": "none"}, "run_times": {"this_property": ["Our DFT code, r²SCAN single point with Bader charges (7 atoms, 968 k-points): 21 s on 4 vCPUs (Intel Xeon)."]}}